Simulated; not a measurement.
{"formula": "YZn12", "space_group": "I4/mmm", "property": "surface energy and work function", "of": {"face": "(1 1 0)", "terminations": ["half a plane of Zn, with 2 Zn at 0.84 Å and 2 Zn at 1.74 Å beneath it as cut", "half a plane of Zn, with YZn2 at 1.35 Å beneath it as cut"]}, "method": {"name": "r²SCAN on a slab", "program": "dft", "known_error": "In our r²SCAN tests, work functions were 0.2 eV too low on average and up to 0.7 (37 faces of 16 crystals), and five elements' mean surface energies within 21% of measurement; compounds' are untested."}, "notes": ["The surface stress is rough: in our test on one face of a metal, it went from 0.8 to 1.9 N/m with the mesh and the thickness.", "The cut leaves half of one plane on each side, and a face that ends in a whole plane can have very different values.", "The cut breaks 41.0 Zn–Zn (2.55 to 2.83 Å) and 18.9 Y–Zn (3.11 to 3.35 Å) bonds per nm², for the two new faces together.", "The slab's two sides differ, so its energy and stress are their means, and any pair of numbers is in the order of the terminations.", "The slab is bare and stoichiometric. A learned potential (PET-OMat) chose its cut and starting positions, from which r²SCAN relaxed it, with its middle held. A reconstruction may have been missed, and no other thickness was tried."], "caution": "Some of these results are doubtful; see the notes after them.", "values": {"mean_surface_energy_J_per_m2": 1.34, "work_function_eV": [4.29, 4.1], "mean_tensile_surface_stress_averaged_over_directions_N_per_m": 0.4, "outer_atoms_move_out_from_slab_middle_A": [{"Zn": -0.23}, {"Zn": -0.14}]}, "structure": {"cell": {"a": 8.755, "c": 5.123}, "sites": [["Y", "2a", 0, 0, 0], ["Zn", "8f", 0.25, 0.25, 0.25], ["Zn", "8i", 0.3548, 0, 0], ["Zn", "8j", 0.2817, 0.5, 0]], "relaxed_in": "r²SCAN", "starting_structure": "a measured one from the Crystallography Open Database", "slab": {"atoms": 52, "thickness_A": 12.4, "surface_cell": {"a": 6.7, "b": 9.87, "gamma": 73.6}}}, "ground_state": {"method": "r²SCAN", "program": "dft", "energy_above_hull_meV_per_atom": 0, "magnetic_order": "none"}, "notes_on_the_results": {"notes": ["Relaxing forms new Zn–Zn bonds of 2.66 Å in place of severed ones.", "It moves Zn atoms by up to 1.4 Å, so the values are of a face that has rearranged, and may no longer end as it was cut.", "Another cut of this face gives 1.34 J/m², as the mean of its two sides.", "Another cut of this face gives 1.29 J/m², as the mean of its two sides.", "Another cut of this face gives 1.32 J/m²."]}, "run_times": {"this_property": ["The learned potential PET-OMat, first guess at the structure, which DFT may not use (13 atoms): 8 s on 4 vCPUs (Intel Xeon).", "The learned potential PET-OMat, screening and relaxations of candidate slabs, 3 runs (at most 112 atoms): from 1.8 min (1 face) to 7.2 min (12 faces) on 16 vCPUs (AMD EPYC), summing to 11 min.", "r²SCAN relaxation in a fixed cell, 8 runs (cell with vacuum): from 55 s (52 atoms, 24 k-points, 4 steps) to 4.8 min (78 atoms, 18 k-points, 5 steps) on 16 vCPUs, summing to 17 min.", "r²SCAN single point, 15 runs: from 15 s (13 atoms, 11×11×11 k-mesh) to 5.5 min (78 atoms, 45 k-points, cell with vacuum) on 16 vCPUs (AMD EPYC), summing to 25 min.", "Together these used 14 vCPU-hours.", "These runs were for 8 cuts of its faces together."]}}